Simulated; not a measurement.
{"formula": "MnReF6", "space_group": "R-3", "property": "orbital make-up of the electronic states", "method": {"name": "r²SCAN+U (U = 1.7 eV on Mn), with Löwdin's projections of the states", "program": "our DFT code", "known_error": "In our tests on eleven compounds of Cr to Ni, VASP's U, which acts on other orbitals than our DFT code's, gave the d states 1 to 9 points more of the valence edge, in one made the lowest empty state another band's, and moved the d states' centre up by up to 0.4 eV and the anion's p down by up to 0.6 in the five where those were compared, while another choice of orbitals often changes a share by 10 to 60% of itself."}, "notes": ["Our DFT code projects the states on free atoms' orbitals, made orthogonal by Löwdin's method, and our own script averages over energy, so counts and shares are approximate.", "A shell's centre is the mean energy of the middle 80% of its filled states, over all its element's atoms, and its marks are the means around their 10% and 90% points. Its count includes its share of the bonds, so a formally empty shell has one too.", "What a shell has below the lowest energy that is counted, as in the 2s bands of N, O and F, is left out, so its count can be short.", "Energies are from the valence-band top, and states are counted down to −12 eV. A shell may have gaps between its marks, so its centre is a mean and needn't be a level. Weight in a distant band can pull a mark far out, and the centre too.", "The U lowers the filled states of the shell that it acts on and raises the empty ones, so these figures depend on its size.", "The shares of the highest filled and the lowest empty state are means over any states that are degenerate with them. Those within 0.3 eV can differ, since a flatter band nearby can outweigh that state.", "The rest of the states lies in shells that aren't named, such as most elements' outer s, or in no orbital, as between the atoms. Most metals' empty p shells aren't projected on, so their neighbours' counts and shares take in part of that weight.", "These states are calculated without spin–orbit coupling, which would split Re 5d.", "The remaining notes are on the crystal's structure and ground state.", "With spin–orbit coupling a gap in r²SCAN+U is usually too narrow, so it needn't be nearer the real one than the gap without.", "The magnetic orders were compared without spin–orbit coupling, which is strong on Re, and can change which is lowest.", "r²SCAN+U can choose the wrong magnetic order, or give one to a crystal that really has none."], "caution": "The crystal's structure or ground state is in some doubt; see the notes after the results.", "structure": {"cell": {"a": 5.232, "c": 14.343}, "sites": [["Mn", "3a", 0, 0, 0], ["Re", "3b", 0, 0, 0.5], ["F", "18f", 0.0142, 0.3799, 0.2466]], "relaxed_in": "r²SCAN+U (U = 1.7 eV on Mn)", "starting_structure": "a calculated one, made by putting other elements into a structure from the Materials Project or the Crystallography Open Database and relaxing it with the learned potential PET-OMat"}, "values": {"filled_shells": {"Mn 3d": {"electrons_per_atom": 5.1, "centre_eV": -2.41, "lower_mark_eV": -5.8, "upper_mark_eV": -1.1}, "Re 5d": {"electrons_per_atom": 4.3, "centre_eV": -3.33, "lower_mark_eV": -7.6, "upper_mark_eV": -0.1}, "F 2p": {"electrons_per_atom": 5.6, "centre_eV": -5.3, "lower_mark_eV": -7.3, "upper_mark_eV": -3.8}}, "shares_within_0.3_eV_of_the_valence_band_top_percent": {"Re 5d": 69, "F 2p": 28, "Mn 3d": 1, "the rest": 2}, "shares_within_0.3_eV_of_the_conduction_band_bottom_percent": {"Re 5d": 81, "F 2p": 16, "the rest": 2}, "shares_of_the_highest_filled_state_percent": {"Re 5d": 68, "F 2p": 30, "Mn 3d": 1, "the rest": 1}, "shares_of_the_lowest_empty_state_percent": {"Re 5d": 82, "F 2p": 13, "the rest": 4}, "other_spins_edge_below_the_valence_band_top_eV": 0.96, "other_spins_edge_above_the_conduction_band_bottom_eV": 1.47, "top_and_bottom_have_opposite_spins": true}, "ground_state": {"method": "r²SCAN+U", "program": "our DFT code", "energy_above_hull_meV_per_atom": 0, "magnetic_order": "ferrimagnetic"}, "notes_on_the_results": {"notes": ["The remaining notes are on the crystal's structure and ground state.", "The crystal has moments on Re, which has no U, and in our tests on such compounds the gap in r²SCAN+U was typically a third of HSE06's."]}, "run_times": {"this_property": ["Our DFT code, r²SCAN+U single point with density of states (8 atoms, 6×6×6 k-mesh, 13×13×13 k-mesh for the density of states, spin-polarised): 29 s on 16 vCPUs (Intel Xeon)."]}}